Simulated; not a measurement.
{"formula": "SrMn(PO4)2", "space_group": "P-1", "property": "electric field gradients and quadrupole couplings", "method": {"name": "r²SCAN+U (U = 1.7 eV on Mn)", "program": "dft", "known_error": "In our tests on 74 crystals, none a known magnet or with a U, 83 quadrupole couplings lay typically 10% from the measured ones, but small ones can be far off, and in four salts with nearly degenerate d orbitals Fe's Mössbauer splittings were mostly 1.6 to 3 times too large."}, "notes": ["The gradients are for atoms at rest. Vzz is the tensor's principal value of largest size. A coupling is the size of eQVzz/h, for the isotope's tabulated quadrupole moment Q (Stone, IAEA, INDC(NDS)-0833, 2021). A site's number counts its element's sites in the structure's order.", "The gradients are those of the magnetic state, whose order, uneven filling of the orbitals or slight distortion can give a site a gradient or an asymmetry that the structure's symmetry forbids. Where it makes a site's atoms differ, the largest is given. An NQR line leaves out the hyperfine field of that order, which would split it.", "The remaining notes are on the crystal's structure and ground state.", "In our tests on oxides, the gap in r²SCAN with a U missed measured ones by 0.5 eV on average, and was about as often too wide as too narrow.", "r²SCAN+U can choose the wrong magnetic order, or give one to a crystal that really has none."], "caution": "Some of these results are doubtful; see the notes after them.", "structure": {"cell": {"a": 5.43, "b": 6.802, "c": 8.954, "alpha": 109.1, "beta": 99.92, "gamma": 98.91}, "sites": [["Sr", "2i", 0.2825, 0.2519, 0.0404], ["Mn", "2i", 0.3489, 0.6533, 0.438], ["P", "2i", 0.1338, 0.4655, 0.6927], ["P", "2i", 0.3795, 0.9546, 0.2465], ["O", "2i", 0.0452, 0.7489, 0.4372], ["O", "2i", 0.0784, 0.4029, 0.3002], ["O", "2i", 0.1258, 0.9389, 0.1388], ["O", "2i", 0.2561, 0.476, 0.8588], ["O", "2i", 0.3583, 0.5316, 0.614], ["O", "2i", 0.3887, 0.7307, 0.2642], ["O", "2i", 0.4024, -0.0174, 0.8243], ["O", "2i", 0.4029, 0.1188, 0.4201]], "relaxed_in": "r²SCAN+U (U = 1.7 eV on Mn)", "starting_structure": "a calculated one from the Materials Project"}, "values": {"sites": {"Sr": {"Vzz_1e21_V_per_m2": -3.14, "asymmetry": 0.86, "isotope": "87Sr", "quadrupole_coupling_size_MHz": 23.2, "highest_NQR_line_MHz": 3.62}, "Mn": {"Vzz_1e21_V_per_m2": 5.55, "asymmetry": 0.92, "Vzz_axis": "at 89° to its shortest bond (to O)", "isotope": "55Mn", "quadrupole_coupling_size_MHz": 44.3, "highest_NQR_line_MHz": 11.9}, "P1": {"Vzz_1e21_V_per_m2": -4.52, "asymmetry": 0.49}, "P2": {"Vzz_1e21_V_per_m2": 3.69, "asymmetry": 0.98}, "O1": {"Vzz_1e21_V_per_m2": -10.7, "asymmetry": 0.83, "isotope": "17O", "quadrupole_coupling_size_MHz": 6.62, "highest_NQR_line_MHz": 1.8}, "O2": {"Vzz_1e21_V_per_m2": -8.57, "asymmetry": 0.8, "isotope": "17O", "quadrupole_coupling_size_MHz": 5.31, "highest_NQR_line_MHz": 1.45}, "O3": {"Vzz_1e21_V_per_m2": 7.66, "asymmetry": 0.21, "isotope": "17O", "quadrupole_coupling_size_MHz": 4.74, "highest_NQR_line_MHz": 1.41}, "O4": {"Vzz_1e21_V_per_m2": 8.14, "asymmetry": 0.4, "isotope": "17O", "quadrupole_coupling_size_MHz": 5.04, "highest_NQR_line_MHz": 1.47}, "O5": {"Vzz_1e21_V_per_m2": -9.64, "asymmetry": 0.95, "isotope": "17O", "quadrupole_coupling_size_MHz": 5.96, "highest_NQR_line_MHz": 1.59}, "O6": {"Vzz_1e21_V_per_m2": 11.0, "asymmetry": 0.84, "isotope": "17O", "quadrupole_coupling_size_MHz": 6.8, "highest_NQR_line_MHz": 1.85}, "O7": {"Vzz_1e21_V_per_m2": 7.29, "asymmetry": 0.5, "isotope": "17O", "quadrupole_coupling_size_MHz": 4.51, "highest_NQR_line_MHz": 1.29}, "O8": {"Vzz_1e21_V_per_m2": 10.7, "asymmetry": 0.53, "isotope": "17O", "quadrupole_coupling_size_MHz": 6.65, "highest_NQR_line_MHz": 1.9}}}, "ground_state": {"method": "r²SCAN+U", "program": "dft", "energy_above_hull_meV_per_atom": 100, "magnetic_order": "ferromagnetic", "kind_of_order_is_decided_in_this_method": false}, "notes_on_the_results": {"notes": ["By Löwdin's projections, Mn's d orbitals hold 4.95 electrons, and dxy + dx²−y² − (dxz + dyz)/2 − dz² is −0.01, with z along the axis of Vzz. These counts move charge from anions to cations, so they compare only between sites with like neighbours, and to about 0.03 electron. A positive imbalance makes Vzz more positive, but uneven p orbitals, which aren't counted, often outweigh it.", "Where the asymmetry is near 1, Vzz's sign and axis say little.", "The remaining notes are on the crystal's structure and ground state.", "The crystal's relaxation moved far from the starting structure.", "The crystal lies 100 meV per atom above another structure of this formula, one from OQMD in space group C2/m.", "The magnetic order is undecided, since the lowest states are too close to rank with confidence."]}, "run_times": {"this_property": ["r²SCAN+U single point with electric field gradients (24 atoms, 140 k-points, spin-polarised): 88 s on 16 vCPUs (Intel Xeon).", "r²SCAN+U single point (24 atoms, 140 k-points, spin-polarised): 37 s on 16 vCPUs (AMD EPYC).", "Together these used 33 vCPU-minutes."]}}